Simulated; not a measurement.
{"formula": "KNbO3", "space_group": "Pm-3m", "property": "relaxed structure and ground state", "method": {"name": "revPBE", "program": "dft", "in_general": "The crystal is relaxed with density functional theory in a plane-wave PAW code, using revPBE, a GGA functional, with spin. DFT starts from a learned potential's guess (PET-MAD or PET-OMat) where that lies near the starting structure, and from the starting structure too where the guess goes far. A few collinear magnetic orders are tried wherever a moment survives, and the relaxation keeps the starting symmetry unless such an order lowers it. All this is at 0 K, for perfectly ordered crystals, without zero-point energy, spin–orbit coupling, a Hubbard U or long-range dispersion forces."}, "values": {"volume_Å3_per_atom": 13.29, "density_g_per_cm3": 4.5, "formation_energy_eV_per_atom": -2.342, "band_gap_eV": 1.51, "least_direct_gap_eV": 2.16, "magnetic_order": "none"}, "structure": {"cell": {"a": 4.05}, "sites": [["K", "1a", 0, 0, 0], ["Nb", "1b", 0.5, 0.5, 0.5], ["O", "3c", 0, 0.5, 0.5]], "relaxed_in": "revPBE", "starting_structure": "a calculated one from the Materials Project", "before_relaxation": {"space_group": "Pm-3m", "cell": {"a": 4.09}, "sites": [["K", "1a", 0, 0, 0], ["Nb", "1b", 0.5, 0.5, 0.5], ["O", "3c", 0, 0.5, 0.5]]}}, "measured": ["Measured at an unlisted temperature, in space group Amm2: a = 3.971 Å, b = 5.697 Å and c = 5.720 Å (Katz and Megaw, Acta Crystallographica, 1967; COD 2310011). The relaxed volume is 2.7% larger. The relaxed crystal is more symmetric than the measured one: its cell's shape differs by strains of up to 1.1%, and its atoms are displaced by up to 0.12 Å."], "notes_on_the_results": {"notes": ["Relaxed KNbO₃: space group Pm-3m, 5 atoms in the primitive cell, 13.29 Å³ per atom, 4.50 g/cm³", "Neighbours: K has 12 O at 2.86 Å [KO₁₂ cuboctahedron]. Nb has 6 O at 2.03 Å [NbO₆ octahedron]. O has 2 Nb at 2.03 Å (180° apart) and 4 K at 2.86 Å. The shortest K–Nb distance is 3.51 Å.", "Formation energy: −2.342 eV per atom, from bcc K (space group Im-3m), bcc Nb (space group Im-3m) and O₂ molecules.", "Magnetism: no moments survive from a start with parallel spins.", "Band gap (revPBE): 1.51 eV, indirect, from R to Γ. The least direct gap is 2.16 eV, at Γ."]}, "run_times": {"this_calculation": ["The learned potential PET-MAD, first guess at the structure, which DFT may not use (5 atoms): 11 s on 4 vCPUs (AMD EPYC).", "revPBE single point, 2 runs (5 atoms): 2 s (128 k-points, spin-polarised) and 2 s (9×9×9 k-mesh) on 4 vCPUs (Intel Xeon).", "revPBE relaxation (5 atoms, 128 k-points, 5 steps): 5 s on 4 vCPUs (Intel Xeon).", "revPBE single point with band energies, 2 runs (5 atoms, 128 k-points): 1 s (bands at 49 k-points) and 1 s (bands at 4 k-points) on 4 vCPUs (AMD EPYC).", "Together these used 88 vCPU-seconds."]}}